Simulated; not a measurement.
{"formula": "LaYSi3", "space_group": "Cmcm", "property": "plasma frequency and Fermi velocity", "method": {"name": "r²SCAN", "program": "The DFT code and BoltzTraP2 26.3.1", "known_error": "In our tests on 28 metals, its plasma frequencies missed the measured ones by 13% in the median and were mostly too high, most of all in the magnets Fe and FeSn, at 1.7 and 2.6 times the measured."}, "notes": ["BoltzTraP2 interpolated the bands from 2856 irreducible k-points. The sums over the Fermi surface are at 300 K, without spin–orbit coupling. The plasma frequency is Drude's, unscreened. All electrons are taken to have one mean free path λ, which isn't calculated. Correlations that make electrons heavier are left out."], "values": {"plasma_frequency_eV": 3.19, "rms_fermi_velocity_1e5_m_per_s": 4.7, "resistivity_times_mean_free_path_1e-16_ohm_m2": 24.6, "lowest_plasma_frequency_eV": 2.53, "highest_plasma_frequency_eV": 4.16, "resistivity_times_mean_free_path_along_best_axis_1e-16_ohm_m2": 15.3, "resistivity_times_mean_free_path_along_worst_axis_1e-16_ohm_m2": 38.2}, "structure": {"cell": {"a": 4.403, "b": 24.722, "c": 3.967}, "sites": [["La", "4c", 0, 0.0711, 0.25], ["Y", "4c", 0, 0.7974, 0.25], ["Si", "4c", 0, 0.3787, 0.25], ["Si", "4c", 0, 0.4746, 0.25], ["Si", "4c", 0, 0.6789, 0.25]], "relaxed_in": "r²SCAN", "starting_structure": "a calculated one from the Alexandria database"}, "ground_state": {"method": "r²SCAN", "program": "dft", "energy_above_hull_meV_per_atom": 15, "magnetic_order": "none"}, "notes_on_the_results": {"notes": ["The plasma frequency is 4.16 eV along c, 2.62 along b and 2.53 along a, with a root mean square of 3.19. On their own k-mesh, these sums have 0.38 states per eV and atom at the Fermi level.", "The resistivity times λ is 15.3 × 10⁻¹⁶ Ω m² along c, 32.9 along a and 38.2 along b, with a harmonic mean of 24.6."]}, "run_times": {"this_property": ["r²SCAN single point with band energies, 10 runs (10 atoms, 200 k-points): from 10 s (bands at 179 k-points) to 40 s (bands at 1,428 k-points) on 16 vCPUs (AMD EPYC), summing to 3.7 min.", "BoltzTraP2, band interpolation and Boltzmann transport, 5 runs (10 atoms): from 3 s (5 bands, 80 irreducible k-points) to 43 s (7 bands, 2,856 irreducible k-points) on 4 vCPUs (Intel Xeon), summing to 61 s.", "Together these used 64 vCPU-minutes."]}}